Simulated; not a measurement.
{"material": "C49-TiSi₂ on 6H-SiC(0001)", "family": "contacts to silicon carbide", "design": {"semiconductor": "6H-SiC", "face": "(0001)", "contact": "C49-TiSi2"}, "name": "C49-TiSi₂ on 6H-SiC(0001)", "semiconductor": "6H-SiC", "semiconductor_face": "(0001)", "contact": "C49-TiSi2", "contact_structure": "C49", "contact_space_group": "Cmcm", "spin": "none, so any magnetic order is left out", "terminating_element": null, "segregated_element": null, "method": "Periodic cells of alternating semiconductor and contact, each with two interfaces and its own orientation of the contact, which takes the strain. The learned potential PET-MAD chose each cell's endings and arrangement. Our DFT code then relaxed all but the semiconductor's middle in r²SCAN (PAW, 480 eV). A barrier joins r²SCAN's Fermi level to the bulk's HSE06 band edges through the electrostatic potential in that middle, with spin–orbit coupling in the valence edge. It is the named face's, and the interface energy is the mean of that face's and the opposite one's. The interface energy is against the bulk semiconductor and the strained contact, whose strain energy is the learned potential's, at the chemical potentials given, which are in the middle of any range that is left free, and against the pure element for any added atoms. That with no reservoir has each cell at the potentials that favour it least, of those that the two crystals allow. A relaxation has settled once its forces are under 0.12 eV/Å and the next step promises under 0.03 eV, or once they are under 0.35 eV/Å and two steps have gained under 0.03 eV.", "check_against_measurements": {"summary": "This method failed its comparison with measurements on such contacts. Against 8 published barriers of cleanly laid or reacted contacts on bare 6H-SiC, it was 0.39 eV off (root mean square), and 0.18 eV too high on average. Seven more, on oxygen-covered 3C-SiC, were 0.71 eV too low. Over all 15, the difference between two contacts was 0.51 eV off, which is worse than the 0.41 eV of predicting none, and had the right sign in only 12 of 23 pairs that differ by 0.2 eV or more. Most compounds, and interface energies, are unchecked. The calculated gaps are 0.11 to 0.14 eV under the measured ones in Hara's thesis (Kyoto University). So these values are this method's, and aren't known to be a real contact's.", "properties": {}}, "notes": ["with one cell, the barrier is that of the arrangement found, and another search could give a different one", "on this polar face the barrier is rough, as the potential's slope in the semiconductor's middle is followed in a straight line to the face", "every interface is clean and at 0 K; the search lets the outer 3 to 4 Å of each crystal mix, which for a reactive metal can take up most or all of the contact, as that may be only 11 Å thick", "the search is short and can miss the lowest arrangement, and the barriers have no image lowering or band bending", "the k-mesh is shifted to leave out the zone's centre, so states at a band's very edge aren't sampled; a negative barrier means that the Fermi level lies in the band, and its size is rough", "VASP supplied the band edges' small steps from the k-mesh to the true extrema, and the spin–orbit shift", "the search could add or remove outer atoms, so the element that meets the contact needn't be the one that usually ends this face"], "electron_barrier_eV": 0.75, "hole_barrier_eV": 2.15, "hse06_band_gap_eV": 2.91, "interface_energy_J_per_m2": 1.53, "interface_energy_with_no_reservoir_J_per_m2": 2.09, "values_are": "means over the cells", "cells_without_a_result": 0, "barrier_standard_error_eV": 0.27, "barrier_standard_error_is": "from the 0.27 eV by which such a contact's cells usually scatter", "chemical_potentials_against_the_elements_eV": {"Si": -0.36, "C": -0.36, "Ti": -0.95}, "cells": [{"contact_face": "(010)", "contact_strains_percent": [6.3, 2.2], "area_angstrom2": 41.0, "formula": "C45Si69Ti16", "electron_barrier_eV": 0.75, "hole_barrier_eV": 2.15, "interface_energy_J_per_m2": 1.53, "rough_electron_barrier_at_the_opposite_face_eV": 0.64, "k_mesh": [6, 4, 1], "largest_force_eV_per_angstrom": 0.105, "relaxation_settled": true, "thickest_mixed_layer_angstrom": 0.0, "contact_atoms": 40, "contact_atoms_over_3.6_angstrom_from_the_semiconductors": 28, "structure_from_the_learned_potential": {"lattice_angstrom": [[0.0, 5.329, 0.0], [-7.692, -2.664, 0.0], [2.002, 0.245, 37.507]], "species": ["Si", "Si", "Si", "Si", "Si", "Si", "Ti", "Ti", "Ti", "Ti", "C", "C", "C", "C", "C", "Si", "Si", "Si", "Si", "Si", "C", "C", "C", "C", "C", "Si", "Si", "Si", "Si", "Si", "C", "C", "C", "C", "C", "Si", "Si", "Si", "Si", "Si", "C", "C", "C", "C", "C", "Si", "Si", "Si", "Si", "Si", "C", "C", "C", "C", "C", "Si", "Si", "Si", "Si", "Si", "C", "C", "C", "C", "C", "Si", "Si", "Si", "Si", "Si", "C", "C", "C", "C", "C", "Si", "Si", "Si", "Si", "Si", "C", "C", "C", "C", "C", "Si", "Si", "Si", "Si", "Si", "C", "C", "C", "C", "C", "Si", "Si", "Si", "Si", "Si", "Ti", "Ti", "Ti", "Si", "Si", "Si", "Si", "Si", "Si", "Ti", "Ti", "Ti", "Si", "Si", "Si", "Si", "Si", "Si", "Ti", "Ti", "Ti", "Si", "Si", "Si", "Si", "Si", "Si", "Ti", "Ti", "Ti"], "cartesian_positions_angstrom": [[-2.276, 1.359, -13.974], [-2.277, 3.975, -13.93], [-4.722, -1.29, -13.866], [-4.72, 1.345, -13.868], [-7.514, 1.424, -13.755], [-7.54, -1.431, -13.707], [-6.158, 0.003, -12.097], [-3.192, 0.041, -11.938], [-1.407, 2.635, -11.913], [-4.635, 2.724, -11.712], [-1.581, 0.91, -10.424], [-3.072, 3.577, -10.418], [-7.685, 0.807, -10.411], [-4.637, 0.901, -10.395], [-6.103, -1.754, -10.392], [-1.494, 4.468, -9.806], [-6.222, 1.768, -9.774], [-7.68, -0.952, -9.758], [-3.068, 1.794, -9.707], [-4.615, -0.844, -9.685], [-1.533, 4.441, -7.901], [-6.161, 1.776, -7.883], [-7.694, -0.906, -7.87], [-3.086, 1.784, -7.85], [-4.606, -0.881, -7.833], [-1.532, 2.668, -7.241], [-0.004, 5.323, -7.23], [-6.163, 0.0, -7.23], [-3.063, -0.0, -7.225], [-4.627, 2.662, -7.224], [-6.156, 0.001, -5.346], [-3.072, -0.0, -5.344], [-4.62, 2.662, -5.343], [-0.002, -0.003, -5.345], [-1.538, 2.667, -5.352], [-0.002, 1.776, -4.716], [-4.616, -0.888, -4.716], [-6.157, 1.776, -4.712], [-1.537, 4.44, -4.712], [-3.076, 1.777, -4.716], [0.0, 1.776, -2.831], [-4.615, -0.888, -2.831], [-6.153, 1.776, -2.831], [-1.538, 4.441, -2.831], [-3.077, 1.776, -2.831], [-1.538, 0.888, -2.204], [-6.153, -1.776, -2.204], [0.0, 3.553, -2.204], [-3.077, 3.553, -2.204], [-4.615, 0.888, -2.204], [-1.538, 0.888, -0.317], [-6.153, -1.776, -0.317], [0.0, 3.553, -0.317], [-3.077, 3.553, -0.317], [-4.615, 0.888, -0.317], [-6.153, 0.0, 0.314], [-3.077, 0.0, 0.314], [-4.615, 2.664, 0.314], [0.0, 0.0, 0.314], [-1.538, 2.664, 0.314], [-6.153, 0.0, 2.206], [-3.077, 0.0, 2.206], [-4.615, 2.664, 2.206], [0.0, 0.0, 2.206], [-1.538, 2.664, 2.206], [-1.538, 0.888, 2.831], [-6.153, -1.776, 2.831], [0.0, 3.553, 2.831], [-3.077, 3.553, 2.831], [-4.615, 0.888, 2.831], [-1.538, 0.898, 4.719], [-6.151, -1.783, 4.728], [0.006, 3.556, 4.723], [-3.082, 3.555, 4.724], [-4.616, 0.881, 4.728], [0.007, 1.78, 5.34], [-4.621, -0.895, 5.361], [-6.145, 1.771, 5.36], [-1.538, 4.448, 5.327], [-3.084, 1.779, 5.343], [-1.54, 4.454, 7.204], [-7.684, -0.88, 7.231], [-3.088, 1.782, 7.234], [-6.138, 1.768, 7.275], [-4.629, -0.895, 7.278], [-1.54, 2.677, 7.814], [-7.691, 2.668, 7.836], [-3.077, 0.004, 7.847], [-6.167, -0.003, 7.912], [-4.603, 2.662, 7.915], [-1.542, 2.683, 9.675], [-7.69, 2.664, 9.713], [-3.081, -0.002, 9.733], [-6.183, -0.006, 9.881], [-4.598, 2.655, 9.888], [-1.533, 4.427, 10.357], [-0.103, 1.74, 10.383], [-2.981, 1.743, 10.399], [-6.19, 1.815, 10.432], [-4.596, -0.852, 10.432], [-6.559, 0.094, 12.421], [-4.172, 2.814, 12.444], [-1.572, 0.437, 12.606], [-1.503, 3.087, 12.763], [-6.705, 2.806, 12.857], [-4.093, 0.177, 12.871], [-0.231, 1.638, 14.455], [-2.808, 4.232, 14.467], [-5.385, 1.542, 14.455], [-0.237, 4.258, 15.044], [-5.367, -1.099, 15.047], [-2.82, 1.59, 15.073], [-6.649, 0.255, 16.999], [-4.092, 2.912, 17.008], [-1.528, 0.253, 17.006], [-6.654, 2.919, 17.039], [-4.091, 0.241, 17.041], [-1.522, 2.918, 17.032], [-5.367, 1.574, 18.991], [-2.817, 4.252, 18.99], [-0.243, 1.585, 18.984], [-0.232, 4.246, 19.546], [-5.368, -1.07, 19.586], [-2.823, 1.577, 19.555], [-6.651, 0.254, 21.142], [-4.086, 2.914, 21.13], [-1.521, 0.253, 21.08], [-1.55, 2.933, 21.637], [-6.602, 2.899, 21.683], [-4.106, 0.253, 21.82]]}, "structure_relaxed_in_r2scan": {"lattice_angstrom": [[0.0, 5.329, 0.0], [-7.692, -2.664, 0.0], [2.033, 0.238, 37.553]], "species": ["Si", "Si", "Si", "Si", "Si", "Si", "Ti", "Ti", "Ti", "Ti", "C", "C", "C", "C", "C", "Si", "Si", "Si", "Si", "Si", "C", "C", "C", "C", "C", "Si", "Si", "Si", "Si", "Si", "C", "C", "C", "C", "C", "Si", "Si", "Si", "Si", "Si", "C", "C", "C", "C", "C", "Si", "Si", "Si", "Si", "Si", "C", "C", "C", "C", "C", "Si", "Si", "Si", "Si", "Si", "C", "C", "C", "C", "C", "Si", "Si", "Si", "Si", "Si", "C", "C", "C", "C", "C", "Si", "Si", "Si", "Si", "Si", "C", "C", "C", "C", "C", "Si", "Si", "Si", "Si", "Si", "C", "C", "C", "C", "C", "Si", "Si", "Si", "Si", "Si", "Ti", "Ti", "Ti", "Si", "Si", "Si", "Si", "Si", "Si", "Ti", "Ti", "Ti", "Si", "Si", "Si", "Si", "Si", "Si", "Ti", "Ti", "Ti", "Si", "Si", "Si", "Si", "Si", "Si", "Ti", "Ti", "Ti"], "cartesian_positions_angstrom": [[-2.293, 1.382, -13.966], [-2.273, 3.968, -13.935], [-4.739, -1.255, -13.864], [-4.759, 1.343, -13.877], [-7.479, 1.448, -13.748], [-7.515, -1.416, -13.714], [-6.173, 0.007, -12.024], [-3.193, 0.06, -11.933], [-1.396, 2.613, -11.918], [-4.646, 2.723, -11.725], [-1.573, 0.906, -10.411], [-3.073, 3.576, -10.401], [-7.687, 0.823, -10.392], [-4.629, 0.894, -10.399], [-6.11, -1.748, -10.374], [-1.496, 4.461, -9.807], [-6.216, 1.776, -9.782], [-7.682, -0.937, -9.756], [-3.062, 1.79, -9.735], [-4.611, -0.852, -9.696], [-1.533, 4.44, -7.895], [-6.156, 1.774, -7.884], [-7.693, -0.905, -7.864], [-3.085, 1.782, -7.861], [-4.605, -0.882, -7.838], [-1.533, 2.668, -7.246], [-0.002, 5.322, -7.236], [-6.16, 0.0, -7.236], [-3.062, -0.0, -7.233], [-4.622, 2.661, -7.233], [-6.154, 0.001, -5.345], [-3.071, 0.0, -5.343], [-4.618, 2.663, -5.344], [0.0, -0.005, -5.344], [-1.538, 2.666, -5.35], [-0.001, 1.775, -4.719], [-4.614, -0.888, -4.719], [-6.154, 1.775, -4.714], [-1.536, 4.439, -4.715], [-3.075, 1.777, -4.718], [0.0, 1.776, -2.831], [-4.615, -0.888, -2.831], [-6.153, 1.776, -2.831], [-1.538, 4.441, -2.831], [-3.077, 1.776, -2.831], [-1.538, 0.888, -2.204], [-6.153, -1.776, -2.204], [0.0, 3.553, -2.204], [-3.077, 3.553, -2.204], [-4.615, 0.888, -2.204], [-1.538, 0.888, -0.317], [-6.153, -1.776, -0.317], [0.0, 3.553, -0.317], [-3.077, 3.553, -0.317], [-4.615, 0.888, -0.317], [-6.153, 0.0, 0.314], [-3.077, 0.0, 0.314], [-4.615, 2.664, 0.314], [0.0, 0.0, 0.314], [-1.538, 2.664, 0.314], [-6.153, 0.0, 2.206], [-3.077, 0.0, 2.206], [-4.615, 2.664, 2.206], [0.0, 0.0, 2.206], [-1.538, 2.664, 2.206], [-1.538, 0.888, 2.831], [-6.153, -1.776, 2.831], [0.0, 3.553, 2.831], [-3.077, 3.553, 2.831], [-4.615, 0.888, 2.831], [-1.541, 0.897, 4.715], [-6.156, -1.781, 4.721], [0.002, 3.558, 4.718], [-3.085, 3.558, 4.718], [-4.618, 0.884, 4.721], [0.003, 1.783, 5.339], [-4.628, -0.892, 5.354], [-6.147, 1.773, 5.355], [-1.542, 4.449, 5.33], [-3.085, 1.782, 5.339], [-1.545, 4.455, 7.202], [-7.69, -0.878, 7.223], [-3.088, 1.786, 7.223], [-6.14, 1.772, 7.262], [-4.638, -0.894, 7.261], [-1.544, 2.678, 7.824], [-7.694, 2.67, 7.833], [-3.089, 0.007, 7.836], [-6.174, 0.002, 7.907], [-4.604, 2.666, 7.909], [-1.549, 2.688, 9.676], [-7.694, 2.666, 9.693], [-3.1, 0.003, 9.697], [-6.19, 0.006, 9.877], [-4.602, 2.669, 9.885], [-1.551, 4.444, 10.382], [-0.114, 1.736, 10.393], [-2.982, 1.736, 10.399], [-6.203, 1.83, 10.43], [-4.597, -0.834, 10.434], [-6.579, 0.111, 12.444], [-4.139, 2.808, 12.466], [-1.546, 0.334, 12.647], [-1.493, 2.992, 12.843], [-6.674, 2.813, 12.919], [-4.083, 0.166, 12.94], [-0.211, 1.631, 14.502], [-2.798, 4.192, 14.514], [-5.365, 1.56, 14.483], [-0.218, 4.25, 15.125], [-5.352, -1.091, 15.116], [-2.804, 1.575, 15.124], [-6.643, 0.269, 17.054], [-4.083, 2.894, 17.059], [-1.519, 0.247, 17.066], [-6.641, 2.922, 17.072], [-4.084, 0.239, 17.08], [-1.512, 2.912, 17.07], [-5.352, 1.577, 19.048], [-2.805, 4.243, 19.044], [-0.229, 1.586, 19.033], [-0.226, 4.239, 19.584], [-5.357, -1.079, 19.612], [-2.809, 1.579, 19.6], [-6.65, 0.247, 21.176], [-4.081, 2.912, 21.174], [-1.508, 0.249, 21.125], [-1.54, 2.915, 21.665], [-6.609, 2.904, 21.708], [-4.1, 0.253, 21.825]]}}], "notes_on_the_results": {"notes": ["the search could add or remove atoms at the chemical potentials given, as if from a reservoir, and the interface energy includes what that gained; had the two crystals been their only source, with pure elements left over, the same cells would give 2.09 J/m², or less if those elements reacted in turn"]}, "run_times": ["structure search with the learned potential PET-MAD (130 atoms): 699 s on 16 vCPUs (AMD EPYC).", "r²SCAN relaxation in our DFT code (130 atoms): 142 s on 16 vCPUs (AMD EPYC).", "r²SCAN single point in our DFT code (130 atoms): 295 s on 16 vCPUs (AMD EPYC)."]}